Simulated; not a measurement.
{"formula": "Nb4InAlC2", "space_group": "P-6m2", "property": "plasma frequency and Fermi velocity", "method": {"name": "r²SCAN", "program": "The DFT code and BoltzTraP2 26.3.1", "known_error": "In our tests on 28 metals, its plasma frequencies missed the measured ones by 13% in the median and were mostly too high, most of all in the magnets Fe and FeSn, at 1.7 and 2.6 times the measured."}, "notes": ["BoltzTraP2 interpolated the bands from 144 irreducible k-points. The sums over the Fermi surface are at 300 K, without spin–orbit coupling. The plasma frequency is Drude's, unscreened. All electrons are taken to have one mean free path λ, which isn't calculated. Correlations that make electrons heavier are left out."], "values": {"plasma_frequency_eV": 4.29, "rms_fermi_velocity_1e5_m_per_s": 4.92, "resistivity_times_mean_free_path_1e-16_ohm_m2": 14.5, "lowest_plasma_frequency_eV": 2.47, "highest_plasma_frequency_eV": 4.95, "resistivity_times_mean_free_path_along_best_axis_1e-16_ohm_m2": 11.1, "resistivity_times_mean_free_path_along_worst_axis_1e-16_ohm_m2": 36.3}, "structure": {"cell": {"a": 3.142, "c": 14.216}, "sites": [["Nb", "2g", 0, 0, 0.3428], ["Nb", "2h", "1/3", "2/3", 0.1713], ["In", "1a", 0, 0, 0], ["Al", "1d", "1/3", "2/3", 0.5], ["C", "2i", "2/3", "1/3", 0.2565]], "relaxed_in": "r²SCAN", "starting_structure": "a calculated one, made by putting other elements into a structure from the Materials Project or the Crystallography Open Database and relaxing it with the learned potential PET-OMat"}, "ground_state": {"method": "r²SCAN", "program": "dft", "energy_above_hull_meV_per_atom": 6, "magnetic_order": "none"}, "notes_on_the_results": {"notes": ["The plasma frequency is 4.95 eV in the ab plane and 2.47 along c, with a root mean square of 4.29. On their own k-mesh, these sums have 0.44 states per eV and atom at the Fermi level.", "The resistivity times λ is 11.1 × 10⁻¹⁶ Ω m² in the ab plane and 36.3 along c, with a harmonic mean of 14.5."]}, "run_times": {"this_property": ["r²SCAN single point with band energies, 2 runs (8 atoms, 441 k-points): 17 s (bands at 81 k-points) and 21 s (bands at 144 k-points) on 4 vCPUs (AMD EPYC).", "r²SCAN single point with band energies (8 atoms, 441 k-points, bands at 320 k-points): 16 s on 16 vCPUs (AMD EPYC).", "BoltzTraP2, band interpolation and Boltzmann transport, 2 runs (8 atoms, 5 bands): 6 s (144 irreducible k-points) and 7 s (81 irreducible k-points) on 4 vCPUs (AMD EPYC).", "Together these used 7.7 vCPU-minutes."]}}